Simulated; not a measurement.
{"material": "amorphous Sc₀.₆Hf₀.₄O₁.₇ on GaN", "family": "amorphous insulators on GaN and silicon carbide", "design": {"channel": "GaN", "host": "Sc", "guest": "Hf", "share": 0.4, "nitrogen": 0}, "what": "one periodic stack of amorphous Sc₀.₆Hf₀.₄O₁.₇ and GaN(0001), with two interfaces", "formula": "Ga120Hf16Sc24H18N120O77", "method": "Quenched from the melt with the learned potential PET-MAD, and partly relaxed in r²SCAN with the channel's inner planes held. The barriers use this stack's line-up, HSE06 edges for the channel, and dielectric-dependent PBE0 edges for the vibrating glass. The channel is two mirrored halves, whose backs are capped with hydrogen and face each other across a gap.", "check_against_measurements": {"summary": "Barriers for holes were compared with 18 photoemission values from three groups, mostly of simple oxides on GaN. A change of insulator within one group's values was 0.63 eV off, against 1.03 eV for predicting no change, but among the metal oxides alone it was hardly better than predicting no change. Barriers for electrons failed the same check (1.6 eV off, no better than no change), and oxynitrides, the interface's own dipole and the other properties are unchecked.", "properties": {"barrier for holes": {"bar": "missed, with an error in a change of 0.63 eV, where 0.5 was allowed and predicting no change gives 1.03", "least_change_taken_as_resolved": "0.65 eV"}}, "failed": {"barrier for electrons": "an error in a change of 1.63 eV, against a bar of 0.50 and 1.60 for predicting no change"}}, "caveats": ["The hybrid's gaps of these glasses can miss those of real films by about 2 eV either way. Silica's is 9.9 eV against a measured 8.9 (Afanas'ev and Stesmans, 2000), and MgO's barriers on GaN are 2.3 eV for holes and 0.1 for electrons, against a measured 1.2 and 2.8 (Supardan and colleagues, 2019)."], "caution": "Some of these results are doubtful; see the notes after them.", "quench_ps": 13.8, "barriers_ev": {"electrons": 2.105, "holes": 0.843}, "r2scan_gap_at_one_k_point_ev": 2.381, "largest_force_left_ev_angstrom": 0.197, "structure_from_learned_potential": {"lattice_angstrom": [[9.567, 5.524, 0.0], [-9.567, 5.524, 0.0], [0.0, 0.0, 46.725]], "sites_fractional": [["Ga", 0.9982, 0.5004, 0.6016], ["Ga", 0.169, 0.8344, 0.6003], ["Ga", 0.9988, 0.0014, 0.5933], ["Ga", 0.1661, 0.3355, 0.602], ["Ga", 0.332, 0.6673, 0.6013], ["Ga", 0.3343, 0.1695, 0.6], ["Ga", 0.5023, 0.5042, 0.6006], ["Ga", 0.6679, 0.8359, 0.5997], ["Ga", 0.4994, 0.0012, 0.5996], ["Ga", 0.6651, 0.3318, 0.6009], ["Ga", 0.8287, 0.6639, 0.6004], ["Ga", 0.8351, 0.1708, 0.602], ["N", 0.1644, 0.6661, 0.587], ["N", 0.3322, 0.001, 0.5859], ["N", 0.166, 0.1699, 0.5868], ["N", 0.332, 0.4998, 0.5871], ["N", 0.4988, 0.8331, 0.5872], ["N", 0.5008, 0.3362, 0.5871], ["N", 0.6674, 0.6689, 0.5857], ["N", 0.8345, 0.0058, 0.586], ["N", 0.6682, 0.1668, 0.5866], ["N", 0.8329, 0.4999, 0.5868], ["N", 0.9991, 0.8329, 0.5877], ["N", 0.0011, 0.3358, 0.5876], ["Ga", 0.1663, 0.6659, 0.5452], ["Ga", 0.3334, 0.0, 0.5447], ["Ga", 0.1686, 0.1693, 0.5443], ["Ga", 0.3332, 0.5002, 0.5454], ["Ga", 0.4992, 0.833, 0.5451], ["Ga", 0.501, 0.3343, 0.5452], ["Ga", 0.6663, 0.6664, 0.5446], ["Ga", 0.8318, 0.0011, 0.544], ["Ga", 0.6673, 0.1671, 0.5451], ["Ga", 0.8336, 0.4995, 0.5452], ["Ga", 0.9997, 0.8313, 0.5444], ["Ga", 0.0003, 0.3337, 0.5455], ["N", 0.0, 0.5, 0.5312], ["N", 0.1667, 0.8333, 0.5312], ["N", 0.0, 0.0, 0.5312], ["N", 0.1667, 0.3333, 0.5312], ["N", 0.3333, 0.6667, 0.5312], ["N", 0.3333, 0.1667, 0.5312], ["N", 0.5, 0.5, 0.5312], ["N", 0.6667, 0.8333, 0.5312], ["N", 0.5, 0.0, 0.5312], ["N", 0.6667, 0.3333, 0.5312], ["N", 0.8333, 0.6667, 0.5312], ["N", 0.8333, 0.1667, 0.5312], ["Ga", 0.0, 0.5, 0.4893], ["Ga", 0.1667, 0.8333, 0.4893], ["Ga", 0.0, 0.0, 0.4893], ["Ga", 0.1667, 0.3333, 0.4893], ["Ga", 0.3333, 0.6667, 0.4893], ["Ga", 0.3333, 0.1667, 0.4893], ["Ga", 0.5, 0.5, 0.4893], ["Ga", 0.6667, 0.8333, 0.4893], ["Ga", 0.5, 0.0, 0.4893], ["Ga", 0.6667, 0.3333, 0.4893], ["Ga", 0.8333, 0.6667, 0.4893], ["Ga", 0.8333, 0.1667, 0.4893], ["N", 0.1667, 0.6667, 0.4756], ["N", 0.3333, 1.0, 0.4756], ["N", 0.1667, 0.1667, 0.4756], ["N", 0.3333, 0.5, 0.4756], ["N", 0.5, 0.8333, 0.4756], ["N", 0.5, 0.3333, 0.4756], ["N", 0.6667, 0.6667, 0.4756], ["N", 0.8333, 1.0, 0.4756], ["N", 0.6667, 0.1667, 0.4756], ["N", 0.8333, 0.5, 0.4756], ["N", 0.0, 0.8333, 0.4756], ["N", 1.0, 0.3333, 0.4756], ["Ga", 0.1667, 0.6667, 0.4337], ["Ga", 0.3333, 1.0, 0.4337], ["Ga", 0.1667, 0.1667, 0.4337], ["Ga", 0.3333, 0.5, 0.4337], ["Ga", 0.5, 0.8333, 0.4337], ["Ga", 0.5, 0.3333, 0.4337], ["Ga", 0.6667, 0.6667, 0.4337], ["Ga", 0.8333, 1.0, 0.4337], ["Ga", 0.6667, 0.1667, 0.4337], ["Ga", 0.8333, 0.5, 0.4337], ["Ga", 0.0, 0.8333, 0.4337], ["Ga", 1.0, 0.3333, 0.4337], ["N", 0.0, 0.5, 0.42], ["N", 0.1667, 0.8333, 0.42], ["N", 0.0, 0.0, 0.42], ["N", 0.1667, 0.3333, 0.42], ["N", 0.3333, 0.6667, 0.42], ["N", 0.3333, 0.1667, 0.42], ["N", 0.5, 0.5, 0.42], ["N", 0.6667, 0.8333, 0.42], ["N", 0.5, 0.0, 0.42], ["N", 0.6667, 0.3333, 0.42], ["N", 0.8333, 0.6667, 0.42], ["N", 0.8333, 0.1667, 0.42], ["Ga", 0.0, 0.5, 0.3781], ["Ga", 0.1667, 0.8333, 0.3781], ["Ga", 0.0, 0.0, 0.3781], ["Ga", 0.1667, 0.3333, 0.3781], ["Ga", 0.3333, 0.6667, 0.3781], ["Ga", 0.3333, 0.1667, 0.3781], ["Ga", 0.5, 0.5, 0.3781], ["Ga", 0.6667, 0.8333, 0.3781], ["Ga", 0.5, 0.0, 0.3781], ["Ga", 0.6667, 0.3333, 0.3781], ["Ga", 0.8333, 0.6667, 0.3781], ["Ga", 0.8333, 0.1667, 0.3781], ["N", 0.1667, 0.6667, 0.3644], ["N", 0.3333, 1.0, 0.3644], ["N", 0.1667, 0.1667, 0.3644], ["N", 0.3333, 0.5, 0.3644], ["N", 0.5, 0.8333, 0.3644], ["N", 0.5, 0.3333, 0.3644], ["N", 0.6667, 0.6667, 0.3644], ["N", 0.8333, 1.0, 0.3644], ["N", 0.6667, 0.1667, 0.3644], ["N", 0.8333, 0.5, 0.3644], ["N", 0.0, 0.8333, 0.3644], ["N", 1.0, 0.3333, 0.3644], ["H", 0.3333, 1.0, 0.3426], ["H", 0.1667, 0.1667, 0.3426], ["H", 0.3333, 0.5, 0.3426], ["H", 0.5, 0.8333, 0.3426], ["H", 0.6667, 0.6667, 0.3426], ["H", 0.6667, 0.1667, 0.3426], ["H", 0.8333, 0.5, 0.3426], ["H", 0.0, 0.8333, 0.3426], ["H", 1.0, 0.3333, 0.3426], ["Ga", 0.0011, 0.4981, 0.9998], ["Ga", 0.167, 0.8302, 1.0], ["Ga", 0.9992, 0.997, 0.002], ["Ga", 0.1678, 0.3317, 0.9995], ["Ga", 0.3331, 0.6637, 0.0006], ["Ga", 0.3324, 0.163, 0.0001], ["Ga", 0.4992, 0.497, 0.0006], ["Ga", 0.6663, 0.8307, 0.0001], ["Ga", 0.5006, 0.998, 0.9991], ["Ga", 0.6671, 0.3294, 0.0013], ["Ga", 0.8326, 0.6632, 0.0011], ["Ga", 0.833, 0.1646, 0.9996], ["N", 0.167, 0.6646, 0.0138], ["N", 0.3338, 0.9972, 0.0134], ["N", 0.167, 0.1648, 0.0139], ["N", 0.3328, 0.4979, 0.0142], ["N", 0.4992, 0.8315, 0.0135], ["N", 0.4997, 0.3295, 0.0139], ["N", 0.6659, 0.6643, 0.0137], ["N", 0.8326, 0.9984, 0.0141], ["N", 0.6663, 0.1627, 0.0138], ["N", 0.8334, 0.4961, 0.0142], ["N", 0.0009, 0.8308, 0.0142], ["N", 0.0001, 0.3306, 0.013], ["Ga", 0.1667, 0.6665, 0.0555], ["Ga", 0.3337, 0.9997, 0.0553], ["Ga", 0.1673, 0.167, 0.0556], ["Ga", 0.3331, 0.4998, 0.0557], ["Ga", 0.4999, 0.8333, 0.0553], ["Ga", 0.5, 0.3329, 0.0556], ["Ga", 0.6665, 0.6666, 0.0556], ["Ga", 0.833, 0.0, 0.0557], ["Ga", 0.6665, 0.1657, 0.0555], ["Ga", 0.8336, 0.4995, 0.0557], ["Ga", 0.0005, 0.8331, 0.0558], ["Ga", 0.0, 0.3329, 0.0551], ["N", 0.0, 0.5, 0.0693], ["N", 0.1667, 0.8333, 0.0693], ["N", 0.0, 0.0, 0.0693], ["N", 0.1667, 0.3333, 0.0693], ["N", 0.3333, 0.6667, 0.0693], ["N", 0.3333, 0.1667, 0.0693], ["N", 0.5, 0.5, 0.0693], ["N", 0.6667, 0.8333, 0.0693], ["N", 0.5, 0.0, 0.0693], ["N", 0.6667, 0.3333, 0.0693], ["N", 0.8333, 0.6667, 0.0693], ["N", 0.8333, 0.1667, 0.0693], ["Ga", 0.0, 0.5, 0.1112], ["Ga", 0.1667, 0.8333, 0.1112], ["Ga", 0.0, 0.0, 0.1112], ["Ga", 0.1667, 0.3333, 0.1112], ["Ga", 0.3333, 0.6667, 0.1112], ["Ga", 0.3333, 0.1667, 0.1112], ["Ga", 0.5, 0.5, 0.1112], ["Ga", 0.6667, 0.8333, 0.1112], ["Ga", 0.5, 0.0, 0.1112], ["Ga", 0.6667, 0.3333, 0.1112], ["Ga", 0.8333, 0.6667, 0.1112], ["Ga", 0.8333, 0.1667, 0.1112], ["N", 0.1667, 0.6667, 0.1249], ["N", 0.3333, 1.0, 0.1249], ["N", 0.1667, 0.1667, 0.1249], ["N", 0.3333, 0.5, 0.1249], ["N", 0.5, 0.8333, 0.1249], ["N", 0.5, 0.3333, 0.1249], ["N", 0.6667, 0.6667, 0.1249], ["N", 0.8333, 1.0, 0.1249], ["N", 0.6667, 0.1667, 0.1249], ["N", 0.8333, 0.5, 0.1249], ["N", 0.0, 0.8333, 0.1249], ["N", 1.0, 0.3333, 0.1249], ["Ga", 0.1667, 0.6667, 0.1668], ["Ga", 0.3333, 1.0, 0.1668], ["Ga", 0.1667, 0.1667, 0.1668], ["Ga", 0.3333, 0.5, 0.1668], ["Ga", 0.5, 0.8333, 0.1668], ["Ga", 0.5, 0.3333, 0.1668], ["Ga", 0.6667, 0.6667, 0.1668], ["Ga", 0.8333, 1.0, 0.1668], ["Ga", 0.6667, 0.1667, 0.1668], ["Ga", 0.8333, 0.5, 0.1668], ["Ga", 0.0, 0.8333, 0.1668], ["Ga", 1.0, 0.3333, 0.1668], ["N", 0.0, 0.5, 0.1805], ["N", 0.1667, 0.8333, 0.1805], ["N", 0.0, 0.0, 0.1805], ["N", 0.1667, 0.3333, 0.1805], ["N", 0.3333, 0.6667, 0.1805], ["N", 0.3333, 0.1667, 0.1805], ["N", 0.5, 0.5, 0.1805], ["N", 0.6667, 0.8333, 0.1805], ["N", 0.5, 0.0, 0.1805], ["N", 0.6667, 0.3333, 0.1805], ["N", 0.8333, 0.6667, 0.1805], ["N", 0.8333, 0.1667, 0.1805], ["Ga", 0.0, 0.5, 0.2223], ["Ga", 0.1667, 0.8333, 0.2223], ["Ga", 0.0, 0.0, 0.2223], ["Ga", 0.1667, 0.3333, 0.2223], ["Ga", 0.3333, 0.6667, 0.2223], ["Ga", 0.3333, 0.1667, 0.2223], ["Ga", 0.5, 0.5, 0.2223], ["Ga", 0.6667, 0.8333, 0.2223], ["Ga", 0.5, 0.0, 0.2223], ["Ga", 0.6667, 0.3333, 0.2223], ["Ga", 0.8333, 0.6667, 0.2223], ["Ga", 0.8333, 0.1667, 0.2223], ["N", 0.1667, 0.6667, 0.236], ["N", 0.3333, 1.0, 0.236], ["N", 0.1667, 0.1667, 0.236], ["N", 0.3333, 0.5, 0.236], ["N", 0.5, 0.8333, 0.236], ["N", 0.5, 0.3333, 0.236], ["N", 0.6667, 0.6667, 0.236], ["N", 0.8333, 1.0, 0.236], ["N", 0.6667, 0.1667, 0.236], ["N", 0.8333, 0.5, 0.236], ["N", 0.0, 0.8333, 0.236], ["N", 1.0, 0.3333, 0.236], ["H", 0.3333, 1.0, 0.2579], ["H", 0.1667, 0.1667, 0.2579], ["H", 0.3333, 0.5, 0.2579], ["H", 0.5, 0.8333, 0.2579], ["H", 0.6667, 0.6667, 0.2579], ["H", 0.6667, 0.1667, 0.2579], ["H", 0.8333, 0.5, 0.2579], ["H", 0.0, 0.8333, 0.2579], ["H", 1.0, 0.3333, 0.2579], ["Hf", 0.6728, 0.1696, 0.9316], ["Sc", 0.7, 0.4229, 0.8786], ["O", 0.6678, 0.845, 0.9609], ["Sc", 0.186, 0.1833, 0.7036], ["O", 0.6529, 0.9929, 0.691], ["O", 0.2498, 0.0951, 0.799], ["O", 0.4892, 0.1258, 0.6937], ["O", 0.1526, 0.9887, 0.9144], ["Sc", 0.5282, 0.5292, 0.7186], ["Sc", 0.8825, 0.7075, 0.716], ["O", 0.8322, 0.8292, 0.6945], ["O", 0.1665, 0.3404, 0.6422], ["O", 0.1393, 0.5654, 0.7737], ["O", 0.0815, 0.8259, 0.7441], ["O", 0.1327, 0.1532, 0.859], ["O", 0.9154, 0.9776, 0.7664], ["Hf", 0.8331, 0.9974, 0.9364], ["O", 0.7077, 0.8546, 0.6372], ["O", 0.6446, 0.8968, 0.7418], ["O", 0.4963, 0.6665, 0.9101], ["Hf", 0.2527, 0.9601, 0.8286], ["O", 0.5326, 0.4067, 0.7986], ["O", 0.8426, 0.8738, 0.8563], ["Sc", 0.504, 0.3348, 0.938], ["Sc", 0.8358, 0.4998, 0.938], ["O", 0.2815, 0.3541, 0.7655], ["O", 0.3922, 0.8665, 0.7431], ["O", 0.6706, 0.3238, 0.9609], ["O", 0.5327, 0.3642, 0.8567], ["O", 0.8492, 0.8421, 0.9128], ["Sc", 0.4857, 0.8129, 0.7118], ["O", 0.5162, 0.6643, 0.6863], ["Sc", 0.9925, 0.8164, 0.9382], ["O", 0.3172, 0.1555, 0.6384], ["Sc", 0.0003, 0.3187, 0.669], ["Hf", 0.811, 0.4858, 0.6653], ["O", 0.0736, 0.8591, 0.8544], ["O", 0.3329, 0.8249, 0.917], ["O", 0.4239, 0.6239, 0.7363], ["O", 0.7202, 0.1622, 0.7436], ["O", 0.7961, 0.3181, 0.6892], ["Hf", 0.6985, 0.7179, 0.6638], ["O", 0.3488, 0.3777, 0.6959], ["O", 0.169, 0.8281, 0.9599], ["O", 0.1831, 0.3295, 0.9603], ["O", 0.5509, 0.7143, 0.8532], ["Sc", 0.5366, 0.5286, 0.8317], ["O", 0.7899, 0.3378, 0.9077], ["Hf", 0.018, 0.9805, 0.8789], ["O", 0.4666, 0.1258, 0.7538], ["Sc", 0.3925, 0.2572, 0.7708], ["O", 0.8472, 0.6605, 0.9622], ["O", 0.2056, 0.0217, 0.6913], ["O", 0.985, 0.6427, 0.6883], ["O", 0.3287, 0.1556, 0.9601], ["Sc", 0.6932, 0.7296, 0.8832], ["O", 0.7157, 0.6883, 0.8036], ["O", 0.6713, 0.9968, 0.9146], ["Sc", 0.8894, 0.7409, 0.831], ["Sc", 0.1612, 0.1635, 0.9373], ["Sc", 0.3395, 0.4932, 0.937], ["O", 0.0083, 0.5109, 0.9605], ["O", 0.4835, 0.4767, 0.9616], ["Sc", 0.7183, 0.834, 0.7741], ["O", 0.6758, 0.3265, 0.6401], ["O", 0.7459, 0.6064, 0.8596], ["O", 0.9935, 0.9939, 0.9619], ["O", 0.7043, 0.6714, 0.7467], ["O", 0.8083, 0.6429, 0.6397], ["O", 0.5663, 0.3911, 0.7431], ["O", 0.4964, 0.0176, 0.6388], ["O", 0.99, 0.503, 0.6422], ["O", 0.845, 0.1856, 0.6415], ["Hf", 0.3323, 0.017, 0.6609], ["O", 0.6306, 0.9231, 0.7983], ["Hf", 0.1626, 0.6496, 0.9324], ["O", 0.6632, 0.4875, 0.9143], ["O", 0.3892, 0.9186, 0.8082], ["Hf", 0.0916, 0.9817, 0.7701], ["Hf", 0.162, 0.6722, 0.6677], ["O", 0.8656, 0.5548, 0.7476], ["Sc", 0.3141, 0.9798, 0.7246], ["O", 0.3327, 0.6571, 0.9603], ["Hf", 0.2995, 0.5346, 0.7682], ["Sc", 0.3493, 0.6053, 0.8756], ["Sc", 0.6273, 0.2537, 0.7241], ["Hf", 0.4647, 0.7931, 0.8234], ["O", 0.1852, 0.8341, 0.6398], ["O", 0.8715, 0.5704, 0.803], ["O", 0.3121, 0.7271, 0.8521], ["Sc", 0.6638, 0.1401, 0.6633], ["O", 0.1706, 0.5066, 0.6852], ["O", 0.3505, 0.4445, 0.8543], ["O", 0.4223, 0.6224, 0.8016], ["O", 0.3343, 0.3162, 0.9126], ["O", 0.3458, 0.0933, 0.8585], ["Sc", 0.5027, 0.8244, 0.935], ["Hf", 0.7053, 0.5336, 0.7754], ["Sc", 0.5518, 0.0013, 0.767], ["O", 0.8187, 0.1529, 0.9596], ["O", 0.5005, 0.1673, 0.916], ["Sc", 0.7984, 0.0608, 0.7198], ["O", 0.9985, 0.1169, 0.9114], ["O", 0.2261, 0.1146, 0.7414], ["Sc", 0.3304, 0.9941, 0.9326], ["O", 0.066, 0.8286, 0.7995], ["O", 0.3091, 0.6506, 0.6407], ["O", 0.0023, 0.1864, 0.6997], ["O", 0.9982, 0.6586, 0.9158], ["O", 0.5053, 0.5341, 0.6394], ["Hf", 0.3314, 0.2633, 0.8699], ["O", 0.5026, 0.0012, 0.959], ["Hf", 0.3379, 0.5008, 0.6635], ["O", 0.7001, 0.5446, 0.6922], ["O", 0.3114, 0.8353, 0.6901], ["O", 0.2095, 0.5264, 0.9098], ["Hf", 0.0281, 0.6557, 0.7735]]}, "structure_after_r2scan": {"lattice_angstrom": [[9.567, 5.524, 0.0], [-9.567, 5.524, 0.0], [0.0, 0.0, 46.725]], "sites_fractional": [["Ga", 0.0004, 0.501, 0.6018], ["Ga", 0.1705, 0.8359, 0.6011], ["Ga", 0.9994, 0.0016, 0.5942], ["Ga", 0.1677, 0.3365, 0.6019], ["Ga", 0.3335, 0.6684, 0.6019], ["Ga", 0.3348, 0.169, 0.5996], ["Ga", 0.5027, 0.5041, 0.6007], ["Ga", 0.6699, 0.8358, 0.6001], ["Ga", 0.5001, 0.0023, 0.6006], ["Ga", 0.6665, 0.3313, 0.6011], ["Ga", 0.8297, 0.6625, 0.6002], ["Ga", 0.8367, 0.1713, 0.6026], ["N", 0.1663, 0.6678, 0.5873], ["N", 0.3334, 0.0008, 0.586], ["N", 0.1663, 0.1701, 0.5866], ["N", 0.3336, 0.5015, 0.5872], ["N", 0.5008, 0.8345, 0.5877], ["N", 0.5025, 0.3366, 0.5871], ["N", 0.6685, 0.6686, 0.5858], ["N", 0.8353, 0.006, 0.5862], ["N", 0.6692, 0.1665, 0.5869], ["N", 0.8343, 0.499, 0.5868], ["N", 0.9999, 0.8329, 0.5879], ["N", 0.0023, 0.3362, 0.5875], ["Ga", 0.1666, 0.6661, 0.5456], ["Ga", 0.3337, 0.9999, 0.5449], ["Ga", 0.1682, 0.1692, 0.5444], ["Ga", 0.3334, 0.5005, 0.5455], ["Ga", 0.4994, 0.8333, 0.5456], ["Ga", 0.5013, 0.3346, 0.5453], ["Ga", 0.6665, 0.6665, 0.5448], ["Ga", 0.832, 0.0014, 0.5444], ["Ga", 0.6672, 0.1667, 0.5454], ["Ga", 0.8336, 0.4992, 0.5453], ["Ga", 0.0001, 0.8315, 0.5447], ["Ga", 0.0002, 0.3338, 0.5457], ["N", 0.0, 0.5, 0.5312], ["N", 0.1667, 0.8333, 0.5312], ["N", 0.0, 0.0, 0.5312], ["N", 0.1667, 0.3333, 0.5312], ["N", 0.3333, 0.6667, 0.5312], ["N", 0.3333, 0.1667, 0.5312], ["N", 0.5, 0.5, 0.5312], ["N", 0.6667, 0.8333, 0.5312], ["N", 0.5, 0.0, 0.5312], ["N", 0.6667, 0.3333, 0.5312], ["N", 0.8333, 0.6667, 0.5312], ["N", 0.8333, 0.1667, 0.5312], ["Ga", 0.0, 0.5, 0.4893], ["Ga", 0.1667, 0.8333, 0.4893], ["Ga", 0.0, 0.0, 0.4893], ["Ga", 0.1667, 0.3333, 0.4893], ["Ga", 0.3333, 0.6667, 0.4893], ["Ga", 0.3333, 0.1667, 0.4893], ["Ga", 0.5, 0.5, 0.4893], ["Ga", 0.6667, 0.8333, 0.4893], ["Ga", 0.5, 0.0, 0.4893], ["Ga", 0.6667, 0.3333, 0.4893], ["Ga", 0.8333, 0.6667, 0.4893], ["Ga", 0.8333, 0.1667, 0.4893], ["N", 0.1667, 0.6667, 0.4756], ["N", 0.3333, 1.0, 0.4756], ["N", 0.1667, 0.1667, 0.4756], ["N", 0.3333, 0.5, 0.4756], ["N", 0.5, 0.8333, 0.4756], ["N", 0.5, 0.3333, 0.4756], ["N", 0.6667, 0.6667, 0.4756], ["N", 0.8333, 1.0, 0.4756], ["N", 0.6667, 0.1667, 0.4756], ["N", 0.8333, 0.5, 0.4756], ["N", 0.0, 0.8333, 0.4756], ["N", 1.0, 0.3333, 0.4756], ["Ga", 0.1667, 0.6667, 0.4337], ["Ga", 0.3333, 1.0, 0.4337], ["Ga", 0.1667, 0.1667, 0.4337], ["Ga", 0.3333, 0.5, 0.4337], ["Ga", 0.5, 0.8333, 0.4337], ["Ga", 0.5, 0.3333, 0.4337], ["Ga", 0.6667, 0.6667, 0.4337], ["Ga", 0.8333, 1.0, 0.4337], ["Ga", 0.6667, 0.1667, 0.4337], ["Ga", 0.8333, 0.5, 0.4337], ["Ga", 0.0, 0.8333, 0.4337], ["Ga", 1.0, 0.3333, 0.4337], ["N", 0.0, 0.5, 0.42], ["N", 0.1667, 0.8333, 0.42], ["N", 0.0, 0.0, 0.42], ["N", 0.1667, 0.3333, 0.42], ["N", 0.3333, 0.6667, 0.42], ["N", 0.3333, 0.1667, 0.42], ["N", 0.5, 0.5, 0.42], ["N", 0.6667, 0.8333, 0.42], ["N", 0.5, 0.0, 0.42], ["N", 0.6667, 0.3333, 0.42], ["N", 0.8333, 0.6667, 0.42], ["N", 0.8333, 0.1667, 0.42], ["Ga", 0.0, 0.5, 0.3781], ["Ga", 0.1667, 0.8333, 0.3781], ["Ga", 0.0, 0.0, 0.3781], ["Ga", 0.1667, 0.3333, 0.3781], ["Ga", 0.3333, 0.6667, 0.3781], ["Ga", 0.3333, 0.1667, 0.3781], ["Ga", 0.5, 0.5, 0.3781], ["Ga", 0.6667, 0.8333, 0.3781], ["Ga", 0.5, 0.0, 0.3781], ["Ga", 0.6667, 0.3333, 0.3781], ["Ga", 0.8333, 0.6667, 0.3781], ["Ga", 0.8333, 0.1667, 0.3781], ["N", 0.1667, 0.6667, 0.3644], ["N", 0.3333, 1.0, 0.3644], ["N", 0.1667, 0.1667, 0.3644], ["N", 0.3333, 0.5, 0.3644], ["N", 0.5, 0.8333, 0.3644], ["N", 0.5, 0.3333, 0.3644], ["N", 0.6667, 0.6667, 0.3644], ["N", 0.8333, 1.0, 0.3644], ["N", 0.6667, 0.1667, 0.3644], ["N", 0.8333, 0.5, 0.3644], ["N", 0.0, 0.8333, 0.3644], ["N", 1.0, 0.3333, 0.3644], ["H", 0.3333, 1.0, 0.3426], ["H", 0.1667, 0.1667, 0.3426], ["H", 0.3333, 0.5, 0.3426], ["H", 0.5, 0.8333, 0.3426], ["H", 0.6667, 0.6667, 0.3426], ["H", 0.6667, 0.1667, 0.3426], ["H", 0.8333, 0.5, 0.3426], ["H", 0.0, 0.8333, 0.3426], ["H", 1.0, 0.3333, 0.3426], ["Ga", 0.0001, 0.4992, 0.9995], ["Ga", 0.1666, 0.8318, 0.9998], ["Ga", 0.9981, 0.9985, 0.0019], ["Ga", 0.1672, 0.3333, 0.9992], ["Ga", 0.3322, 0.6646, 0.0003], ["Ga", 0.3314, 0.1638, 0.9998], ["Ga", 0.4982, 0.4988, 0.0001], ["Ga", 0.6655, 0.832, 0.9997], ["Ga", 0.4996, 0.9994, 0.9988], ["Ga", 0.6668, 0.331, 0.0012], ["Ga", 0.8319, 0.6644, 0.001], ["Ga", 0.8323, 0.1659, 0.9992], ["N", 0.1664, 0.6658, 0.0136], ["N", 0.3333, 0.9984, 0.0133], ["N", 0.1664, 0.1662, 0.0137], ["N", 0.3321, 0.4992, 0.014], ["N", 0.4985, 0.8327, 0.0132], ["N", 0.4991, 0.3311, 0.0135], ["N", 0.6652, 0.6657, 0.0136], ["N", 0.8316, 0.9997, 0.0139], ["N", 0.6658, 0.164, 0.0136], ["N", 0.8331, 0.4975, 0.0141], ["N", 0.0006, 0.8324, 0.014], ["N", 0.9995, 0.3319, 0.0129], ["Ga", 0.1667, 0.6666, 0.0554], ["Ga", 0.3336, 0.9998, 0.0552], ["Ga", 0.1671, 0.1672, 0.0555], ["Ga", 0.333, 0.4999, 0.0555], ["Ga", 0.4998, 0.8335, 0.0551], ["Ga", 0.4998, 0.333, 0.0554], ["Ga", 0.6663, 0.6667, 0.0554], ["Ga", 0.8328, 0.0002, 0.0555], ["Ga", 0.6665, 0.1659, 0.0554], ["Ga", 0.8336, 0.4996, 0.0557], ["Ga", 0.0005, 0.8332, 0.0557], ["Ga", 1.0, 0.3331, 0.055], ["N", 0.0, 0.5, 0.0693], ["N", 0.1667, 0.8333, 0.0693], ["N", 0.0, 0.0, 0.0693], ["N", 0.1667, 0.3333, 0.0693], ["N", 0.3333, 0.6667, 0.0693], ["N", 0.3333, 0.1667, 0.0693], ["N", 0.5, 0.5, 0.0693], ["N", 0.6667, 0.8333, 0.0693], ["N", 0.5, 0.0, 0.0693], ["N", 0.6667, 0.3333, 0.0693], ["N", 0.8333, 0.6667, 0.0693], ["N", 0.8333, 0.1667, 0.0693], ["Ga", 0.0, 0.5, 0.1112], ["Ga", 0.1667, 0.8333, 0.1112], ["Ga", 0.0, 0.0, 0.1112], ["Ga", 0.1667, 0.3333, 0.1112], ["Ga", 0.3333, 0.6667, 0.1112], ["Ga", 0.3333, 0.1667, 0.1112], ["Ga", 0.5, 0.5, 0.1112], ["Ga", 0.6667, 0.8333, 0.1112], ["Ga", 0.5, 0.0, 0.1112], ["Ga", 0.6667, 0.3333, 0.1112], ["Ga", 0.8333, 0.6667, 0.1112], ["Ga", 0.8333, 0.1667, 0.1112], ["N", 0.1667, 0.6667, 0.1249], ["N", 0.3333, 1.0, 0.1249], ["N", 0.1667, 0.1667, 0.1249], ["N", 0.3333, 0.5, 0.1249], ["N", 0.5, 0.8333, 0.1249], ["N", 0.5, 0.3333, 0.1249], ["N", 0.6667, 0.6667, 0.1249], ["N", 0.8333, 1.0, 0.1249], ["N", 0.6667, 0.1667, 0.1249], ["N", 0.8333, 0.5, 0.1249], ["N", 0.0, 0.8333, 0.1249], ["N", 1.0, 0.3333, 0.1249], ["Ga", 0.1667, 0.6667, 0.1668], ["Ga", 0.3333, 1.0, 0.1668], ["Ga", 0.1667, 0.1667, 0.1668], ["Ga", 0.3333, 0.5, 0.1668], ["Ga", 0.5, 0.8333, 0.1668], ["Ga", 0.5, 0.3333, 0.1668], ["Ga", 0.6667, 0.6667, 0.1668], ["Ga", 0.8333, 1.0, 0.1668], ["Ga", 0.6667, 0.1667, 0.1668], ["Ga", 0.8333, 0.5, 0.1668], ["Ga", 0.0, 0.8333, 0.1668], ["Ga", 1.0, 0.3333, 0.1668], ["N", 0.0, 0.5, 0.1805], ["N", 0.1667, 0.8333, 0.1805], ["N", 0.0, 0.0, 0.1805], ["N", 0.1667, 0.3333, 0.1805], ["N", 0.3333, 0.6667, 0.1805], ["N", 0.3333, 0.1667, 0.1805], ["N", 0.5, 0.5, 0.1805], ["N", 0.6667, 0.8333, 0.1805], ["N", 0.5, 0.0, 0.1805], ["N", 0.6667, 0.3333, 0.1805], ["N", 0.8333, 0.6667, 0.1805], ["N", 0.8333, 0.1667, 0.1805], ["Ga", 0.0, 0.5, 0.2223], ["Ga", 0.1667, 0.8333, 0.2223], ["Ga", 0.0, 0.0, 0.2223], ["Ga", 0.1667, 0.3333, 0.2223], ["Ga", 0.3333, 0.6667, 0.2223], ["Ga", 0.3333, 0.1667, 0.2223], ["Ga", 0.5, 0.5, 0.2223], ["Ga", 0.6667, 0.8333, 0.2223], ["Ga", 0.5, 0.0, 0.2223], ["Ga", 0.6667, 0.3333, 0.2223], ["Ga", 0.8333, 0.6667, 0.2223], ["Ga", 0.8333, 0.1667, 0.2223], ["N", 0.1667, 0.6667, 0.236], ["N", 0.3333, 1.0, 0.236], ["N", 0.1667, 0.1667, 0.236], ["N", 0.3333, 0.5, 0.236], ["N", 0.5, 0.8333, 0.236], ["N", 0.5, 0.3333, 0.236], ["N", 0.6667, 0.6667, 0.236], ["N", 0.8333, 1.0, 0.236], ["N", 0.6667, 0.1667, 0.236], ["N", 0.8333, 0.5, 0.236], ["N", 0.0, 0.8333, 0.236], ["N", 1.0, 0.3333, 0.236], ["H", 0.3333, 1.0, 0.2579], ["H", 0.1667, 0.1667, 0.2579], ["H", 0.3333, 0.5, 0.2579], ["H", 0.5, 0.8333, 0.2579], ["H", 0.6667, 0.6667, 0.2579], ["H", 0.6667, 0.1667, 0.2579], ["H", 0.8333, 0.5, 0.2579], ["H", 0.0, 0.8333, 0.2579], ["H", 1.0, 0.3333, 0.2579], ["Hf", 0.6716, 0.1732, 0.9315], ["Sc", 0.6945, 0.4236, 0.8783], ["O", 0.6647, 0.8468, 0.9606], ["Sc", 0.1994, 0.2027, 0.7144], ["O", 0.6633, 0.9978, 0.6914], ["O", 0.2635, 0.0655, 0.804], ["O", 0.5119, 0.1408, 0.695], ["O", 0.1472, 0.9881, 0.9143], ["Sc", 0.5268, 0.5191, 0.7186], ["Sc", 0.8748, 0.6883, 0.717], ["O", 0.8387, 0.8108, 0.6932], ["O", 0.1719, 0.3487, 0.6417], ["O", 0.1252, 0.5251, 0.7668], ["O", 0.0362, 0.7692, 0.7475], ["O", 0.1309, 0.1543, 0.859], ["O", 0.9282, 0.8958, 0.7919], ["Hf", 0.8303, 0.9991, 0.9355], ["O", 0.7147, 0.8505, 0.6373], ["O", 0.7057, 0.9149, 0.7404], ["O", 0.49, 0.6704, 0.9092], ["Hf", 0.27, 0.9234, 0.8345], ["O", 0.5096, 0.3924, 0.7997], ["O", 0.8338, 0.8752, 0.8574], ["Sc", 0.5017, 0.3375, 0.9383], ["Sc", 0.8335, 0.5029, 0.9376], ["O", 0.2676, 0.3257, 0.7566], ["O", 0.4361, 0.8904, 0.7424], ["O", 0.6699, 0.3272, 0.9608], ["O", 0.5248, 0.3485, 0.8564], ["O", 0.8455, 0.8413, 0.9129], ["Sc", 0.5293, 0.8233, 0.7151], ["O", 0.5229, 0.6643, 0.6874], ["Sc", 0.9884, 0.819, 0.9383], ["O", 0.3162, 0.156, 0.6376], ["Sc", 0.0081, 0.3224, 0.6693], ["Hf", 0.8178, 0.4826, 0.6653], ["O", 0.0599, 0.8534, 0.8505], ["O", 0.3302, 0.8274, 0.9163], ["O", 0.443, 0.6268, 0.7404], ["O", 0.7362, 0.1755, 0.7462], ["O", 0.8125, 0.3172, 0.6897], ["Hf", 0.7001, 0.7097, 0.6633], ["O", 0.349, 0.3832, 0.6966], ["O", 0.1677, 0.8307, 0.9596], ["O", 0.1804, 0.3326, 0.9599], ["O", 0.5421, 0.7171, 0.8531], ["Sc", 0.5253, 0.5187, 0.833], ["O", 0.7872, 0.3406, 0.9073], ["Hf", 0.0184, 0.9772, 0.8774], ["O", 0.4886, 0.1406, 0.7563], ["Sc", 0.3812, 0.2303, 0.7736], ["O", 0.844, 0.6615, 0.9622], ["O", 0.2396, 0.0638, 0.6946], ["O", 0.9861, 0.6355, 0.6888], ["O", 0.326, 0.1561, 0.96], ["Sc", 0.6851, 0.7292, 0.8838], ["O", 0.6785, 0.6641, 0.8041], ["O", 0.6683, 0.9997, 0.9142], ["Sc", 0.8707, 0.7489, 0.8288], ["Sc", 0.1563, 0.1645, 0.9373], ["Sc", 0.3352, 0.494, 0.9358], ["O", 0.0053, 0.5128, 0.9602], ["O", 0.4803, 0.4813, 0.9612], ["Sc", 0.7359, 0.8244, 0.7746], ["O", 0.6813, 0.3248, 0.6401], ["O", 0.7263, 0.6031, 0.8587], ["O", 0.9898, 0.9958, 0.9618], ["O", 0.7149, 0.6628, 0.7472], ["O", 0.809, 0.6346, 0.6394], ["O", 0.5479, 0.3832, 0.7443], ["O", 0.4963, 0.0228, 0.6395], ["O", 0.9964, 0.5055, 0.642], ["O", 0.8494, 0.1868, 0.6418], ["Hf", 0.3327, 0.0256, 0.6622], ["O", 0.6381, 0.9056, 0.7962], ["Hf", 0.1601, 0.6533, 0.9327], ["O", 0.6589, 0.49, 0.914], ["O", 0.4376, 0.9498, 0.8092], ["Hf", 0.11, 0.931, 0.7779], ["Hf", 0.1691, 0.6812, 0.6691], ["O", 0.826, 0.4879, 0.7494], ["Sc", 0.3551, 0.0068, 0.7241], ["O", 0.3295, 0.6588, 0.9599], ["Hf", 0.294, 0.5106, 0.7667], ["Sc", 0.3452, 0.6165, 0.8748], ["Sc", 0.6607, 0.2855, 0.7274], ["Hf", 0.4718, 0.79, 0.8208], ["O", 0.1859, 0.8406, 0.6406], ["O", 0.8597, 0.5743, 0.8031], ["O", 0.3155, 0.7589, 0.8499], ["Sc", 0.6644, 0.1419, 0.6645], ["O", 0.1762, 0.5124, 0.6855], ["O", 0.3502, 0.4466, 0.8586], ["O", 0.3872, 0.5996, 0.8033], ["O", 0.3304, 0.3137, 0.9133], ["O", 0.3273, 0.0685, 0.864], ["Sc", 0.4999, 0.8281, 0.9352], ["Hf", 0.6868, 0.5165, 0.7765], ["Sc", 0.5712, 0.0194, 0.7707], ["O", 0.8169, 0.155, 0.9593], ["O", 0.4996, 0.1715, 0.9161], ["Sc", 0.8149, 0.0929, 0.7189], ["O", 0.9954, 0.1173, 0.911], ["O", 0.2198, 0.0713, 0.7474], ["Sc", 0.3276, 0.9974, 0.9316], ["O", 0.1336, 0.7842, 0.7989], ["O", 0.3148, 0.6581, 0.6412], ["O", 0.018, 0.1994, 0.7022], ["O", 0.9962, 0.662, 0.9157], ["O", 0.5059, 0.5347, 0.6394], ["Hf", 0.327, 0.2525, 0.8712], ["O", 0.4998, 0.0034, 0.9587], ["Hf", 0.3403, 0.5051, 0.6642], ["O", 0.6969, 0.5263, 0.6928], ["O", 0.3064, 0.8487, 0.691], ["O", 0.2069, 0.5329, 0.9087], ["Hf", 0.0082, 0.6094, 0.7731]]}, "definitions": "The barrier for holes is the channel's valence edge less the insulator's, and that for electrons is the insulator's conduction edge less the channel's. By our own rule, the glass's valence edge passes over one filled level for every 20 anions, which in oxides usually puts it 0.2 to 0.7 eV under the highest, and with nitrogen can put it further. Its conduction edge passes over up to as many empty levels that are spread over fewer than ten atoms.", "notes_on_the_results": {"known_limit": "Against 12 measured cases on GaN and SiC, ten of this method's conduction edges were within about 0.8 eV, as often high as low. MgO's was about 3 eV too low, and that of an oxide of Al and Ti 1.5 eV too high. So a change in the barrier for electrons between insulators was no better than predicting none. "}, "run_times": ["r²SCAN and HSE06 on the channel's crystal (4 atoms): 11 s on 16 vCPUs (Intel Xeon).", "melt, quench and vibrations of the glass with PET-MAD, 6 runs (108 atoms): 1,511 to 1,806 s each on 4 vCPUs (AMD EPYC).", "r²SCAN relaxation of the glass in the DFT code, 6 runs (108 atoms): 99 to 429 s each on 16 vCPUs (AMD EPYC).", "levels of the glass in the DFT code, once with HSE06 and twice with dielectric-dependent PBE0, 6 runs (108 atoms): 391 to 631 s each on 16 vCPUs (AMD EPYC).", "melt and quench of the insulator on the channel with PET-MAD, 10 runs (285 atoms): 765 to 2,555 s each on 16 vCPUs (AMD EPYC, Intel Xeon).", "r²SCAN relaxation of the stack in the DFT code, 10 runs (375 atoms): 381 to 980 s each on 16 vCPUs (AMD EPYC, Intel Xeon)."]}